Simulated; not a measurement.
{"formula": "Ho6CoTe2", "space_group": "P-62m", "property": "electric field gradients and quadrupole couplings", "method": {"name": "r²SCAN+rVV10", "program": "our DFT code", "known_error": "In our tests on 74 crystals, none a known magnet or with a U, 83 quadrupole couplings lay typically 10% from the measured ones, but small ones can be far off, and in four salts with nearly degenerate d orbitals Fe's Mössbauer splittings were mostly 1.6 to 3 times too large."}, "notes": ["The gradients are for atoms at rest. Vzz is the tensor's principal value of largest size. A coupling is the size of eQVzz/h, for the isotope's tabulated quadrupole moment Q (Stone, IAEA, INDC(NDS)-0833, 2021). A site's number counts its element's sites in the structure's order.", "Spin–orbit coupling is left out, which can move the gradients at and beside Te. In our tests it moved some heavy elements' by next to nothing, and Bi's in Bi₂Se₃ by over half.", "The gradients are those of the magnetic state, whose order, uneven filling of the orbitals or slight distortion can give a site a gradient or an asymmetry that the structure's symmetry forbids. Where it makes a site's atoms differ, the largest is given. An NQR line leaves out the hyperfine field of that order, which would split it.", "In our tests on five metals of lanthanides with 4f in the core, each relaxed in both codes, our DFT code's and VASP's gradients at atoms other than the lanthanide and Pt differed by up to a quarter, and small ones and their asymmetries by more.", "Any hyperfine field from the 4f moments of Ho is left out.", "The remaining notes are on the crystal's structure and ground state.", "Ho is calculated as trivalent, with its 4f electrons held in the core, so their moment and levels are left out. Its PAW file is pslibrary's, regenerated with an added f projector that was set by agreement with VASP.", "The ground state's values with spin–orbit coupling are our DFT code's without it, plus the changes that VASP finds in r²SCAN, since our DFT code can't add it with our PAW files that hold 4f electrons in the core.", "r²SCAN+rVV10 can give a metal moments that are too large, or that the real one lacks, and can choose the wrong order."], "caution": "Some of these results are doubtful; see the notes after them.", "structure": {"cell": {"a": 8.214, "c": 3.91}, "sites": [["Ho", "3f", 0.3986, 0, 0], ["Ho", "3g", 0.7652, 0, 0.5], ["Co", "1a", 0, 0, 0], ["Te", "2d", "1/3", "2/3", 0.5]], "relaxed_in": "r²SCAN+rVV10", "starting_structure": "a calculated one from the Materials Project"}, "values": {"sites": {"Ho1": {"Vzz_1e21_V_per_m2": null}, "Ho2": {"Vzz_1e21_V_per_m2": null}, "Co": {"Vzz_1e21_V_per_m2": 6.2, "asymmetry": 0.0, "Vzz_axis": "along c", "isotope": "59Co", "quadrupole_coupling_size_MHz": 63.0, "highest_NQR_line_MHz": 13.5}, "Te": {"Vzz_1e21_V_per_m2": -9.23, "asymmetry": 0.0}}}, "ground_state": {"method": "r²SCAN+rVV10", "program": "our DFT code", "energy_above_hull_meV_per_atom": 6, "magnetic_order_without_4f_moments": "ferromagnetic", "kind_of_order_is_decided_in_this_method": false}, "notes_on_the_results": {"notes": ["In 10²¹ V/m², Vzz comes out as −8.17 (asymmetry 0.96) at Ho1 and −12.1 (asymmetry 0.14) at Ho2. That isn't given as a value, since the 4f electrons are frozen as a round shell, which leaves out their own gradient.", "By Löwdin's projections, Co's d orbitals hold 7.90 electrons, and dxy + dx²−y² − (dxz + dyz)/2 − dz² is +0.05, with z along the axis of Vzz. These counts move charge from anions to cations, so they compare only between sites with like neighbours, and to about 0.03 electron. A positive imbalance makes Vzz more positive, but uneven p orbitals, which aren't counted, often outweigh it.", "At Te, a coarser mesh of k-points may change the gradient by up to a quarter, or by 0.04 × 10²¹ V/m² where it is small.", "Where the asymmetry is near 1, Vzz's sign and axis say little.", "The remaining notes are on the crystal's structure and ground state.", "The magnetic order is undecided, since the lowest states are too close to rank with confidence."]}, "run_times": {"this_property": ["Our DFT code, r²SCAN+rVV10 single point with electric field gradients, 2 runs (9 atoms, spin-polarised): 1.7 min (1,024 k-points) and 2.2 min (2,100 k-points) on 16 vCPUs (AMD EPYC).", "Our DFT code, r²SCAN+rVV10 single point (9 atoms, 468 k-points, spin-polarised): 49 s on 16 vCPUs (AMD EPYC).", "Together these used 75 vCPU-minutes."]}}